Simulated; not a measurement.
{"formula": "Ti3InB", "space_group": "Pm-3m", "property": "optical response and colour of a metal", "method": {"name": "r²SCAN", "program": "dft", "known_error": "In our tests on 21 metals, its reflectance near 633 nm missed the measured one by 4 percentage points in the median, but by 19 to 28 in copper, TiN and AuAl₂, and in an earlier test by 38 in VN."}, "notes": ["The spectrum is that of independent particles, without local fields or spin–orbit coupling. The free electrons' damping isn't calculated, but taken as 0.1 eV. The transitions between bands are smeared by 0.1 eV, and their lifetimes, which would smooth peaks and dips, are left out.", "A reflectance is a flat surface's at normal incidence, and the colour is that of its mirror reflection in daylight. They and ε are means over polarisations. The film is free-standing and has that mean ε, and the sunlight is AM1.5G. The sphere is far smaller than the wavelength, and a value for a range is a mean over photon energy.", "These are the figures of the magnetic order that is given, and can change much with that order. The plasma energy and colour can be far off if the moments are false. Its magnetic order, with its orbitals, has less symmetry than the structure, and so adds to any difference between polarisations. Domains, or warmth, would average that part out.", "The lowest plasmon is taken as the first energy at which ε₁ rises through zero with an ε₂ under 2, or under 5 if that zero is sharp. The strongest peak of energy loss can lie far higher. Over 8 eV ε₁ often grazes zero, so the plasmon can be many eV wide, and another zero could have counted. Its energy hasn't been tested against measurement."], "caution": "The crystal's structure or ground state is in some doubt; see the notes after the results.", "values": {"unscreened_plasma_energy_of_free_electrons_eV": 1.51, "polarisation_of_plasmon_and_onset": "in the direction in which the crystal conducts best", "lowest_plasmon_eV": 9.43, "interband_onset_eV": null, "reflectance_percent": {"450 nm": 54, "550 nm": 59, "633 nm": 52, "650 nm": 52}, "permittivity_at_633_nm": {"ε1": 18, "ε2": 24}, "interband_ε2": {"0.5 eV": 38, "0.75 eV": 15, "1 eV": 13, "1.25 eV": 12, "1.5 eV": 20, "2 eV": 26, "3 eV": 17, "5 eV": 15}, "colour_CIELAB": {"L*": 80, "a*": -5, "b*": 3, "C*": 5}, "sunlight_absorbed_by_an_opaque_piece_percent": 49, "daylight_through_a_10_nm_film_percent": 14, "width_of_hyperbolic_range_eV": null, "absorption_of_a_small_sphere_in_water_um2_per_um3": {"400 to 700 nm": 11, "700 to 1350 nm": 3.1}, "mean_interband_ε2_from_800_to_2500_nm": 17}, "structure": {"cell": {"a": 4.32}, "sites": [["Ti", "3c", 0, 0.5, 0.5], ["In", "1a", 0, 0, 0], ["B", "1b", 0.5, 0.5, 0.5]], "relaxed_in": "r²SCAN", "starting_structure": "a calculated one, made by putting other elements into a structure from the Materials Project or the Crystallography Open Database and relaxing it with the learned potential PET-OMat"}, "ground_state": {"method": "r²SCAN", "program": "dft", "energy_above_hull_meV_per_atom": 21, "magnetic_order": "antiferromagnetic"}, "notes_on_the_results": {"notes": ["The free electrons' plasma energy is 1.51 eV (1.8 at 35° from a, 1.8 at 45° from c and 0.7 at 55° from a). The plasmon is given for light polarised in the direction in which the crystal conducts best. That polarisation's ε₁ first rises through zero at 0.66 eV, but with an ε₂ of 13 that is too damped to count as a plasmon. The lowest zero that is sharp, or has little loss, is the plasmon at 9.43 eV.", "Up to 8 eV, the mean ε₂ of the transitions between bands has local peaks of 34 at 2.2 eV, 15 at 5.1 eV and 6.7 at 7.0 eV. For light polarised in the direction in which the crystal conducts best, the ε₂ of the transitions between bands is already over 1 at 0.3 eV, the lowest energy that is looked at, so no onset is given. A clear window, in which it stays under 1 just above the plasmon, is looked for only where the plasmon lies under 5 eV.", "Between 0.5 and 5 eV, a small sphere of it in water absorbs with its most prominent peak at 4.02 eV, where its cross-section for each volume is 62 μm² per μm³ and ε is −1.3 + 6.0i. The sphere's plasmon needs ε₁ near −3.5 and a small ε₂.", "From 0.3 eV, the lowest energy that is looked at, to 0.65 eV, ε₁ is negative for one polarisation and positive for another, and that is the widest of several such stretches. But to count as hyperbolic it has to be larger in size than ε₂ in both, and no such range is 0.05 eV wide. Within that stretch it comes nearest at 0.46 eV, where ε is −22 + 39i at 36° from a and 34 + 60i at 55° from a.", "The order of its spins splits polarisations that the structure makes alike, so its contrast between polarisations and any hyperbolic range may owe something to that order, and aren't given as values.", "The remaining notes are on the crystal's structure and ground state.", "DFT often gives a metal weak moments that the real one lacks, so this one's may not be real.", "In its magnetic order, a distortion strains the crystal by up to 0.3%, which is averaged out in the structure that is given."]}, "run_times": {"this_property": ["r²SCAN single point with independent-particle optics (10 atoms, 8×8×8 k-mesh, 132 bands, k·p interpolation between the k-points, spin-polarised): 54 s on 16 vCPUs (AMD EPYC)."]}}